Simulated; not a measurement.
{"formula": "In2ThCl6", "space_group": "P2_1/c", "property": "relaxed structure and formation energy", "method": {"name": "r²SCAN+rVV10", "program": "our DFT code"}, "notes": ["The values with spin–orbit coupling rest on a further run, with no atom moved. All the others leave it out. In our tests on ThN and ThTe, the coupling raised the formation energy by 0.01 eV per atom in our DFT code, but by 0.06 and 0.03 in VASP.", "The hull is built from a list of measured and predicted phases of these elements, in the same method. Most of those were relaxed by a learned potential and then loosely by DFT, which in a few left the potential's cell as it was.", "In our tests the cohesive energies of Th to Cm missed by up to 1 eV per atom.", "A label such as Cl1 counts that element's sites, in the structure's order.", "The formation energy is relative to fcc In, fcc Th and Cl₂ molecules.", "Thorium has no stable isotope, so this crystal is radioactive.", "The gap of a halide in r²SCAN+rVV10 is typically 25 to 35% too narrow, by our tests."], "caution": "Some of these results are doubtful; see the notes after them.", "structure": {"cell": {"a": 7.056, "b": 8.368, "c": 11.675, "beta": 123.93}, "sites": [["In", "4e", 0.2699, 0.0889, 0.7424], ["Th", "2a", 0, 0, 0], ["Cl", "4e", 0.1497, 0.0379, 0.2662], ["Cl", "4e", 0.2292, 0.7768, 0.5604], ["Cl", "4e", 0.3662, 0.1584, 0.0409]], "relaxed_in": "r²SCAN+rVV10", "before_relaxation": {"source": "a calculated one from the Alexandria database", "space_group": "P2_1/c", "cell": {"a": 7.752, "b": 7.896, "c": 13.911, "beta": 119.59}, "sites": [["In", "4e", 0.3195, 0.0408, 0.8001], ["Th", "2a", 0, 0, 0], ["Cl", "4e", 0.025, 0.1456, 0.1823], ["Cl", "4e", 0.2666, 0.7359, 0.6273], ["Cl", "4e", 0.3107, 0.1799, 0.0172]]}}, "values": {"formation_energy_eV_per_atom": -1.842, "energy_above_hull_meV_per_atom": 61, "cohesive_energy_eV_per_atom": 4.01, "band_gap_eV": 3.55, "gap_is_direct": true, "least_direct_gap_eV": 3.55, "density_g_per_cm3": 3.92, "volume_Å3_per_atom": 31.77, "magnetic_order": "none", "formation_energy_with_spin_orbit_eV_per_atom": -1.838, "band_gap_with_spin_orbit_eV": 3.53, "least_direct_gap_with_spin_orbit_eV": 3.53, "dimensions_of_bonding": 3, "is_polar": false, "nearest_neighbours_Å": {"Th–Cl": 2.68, "In–Cl": 3.09}, "neighbours": {"In": "8 Cl at 3.09 to 3.50 Å", "Th": "6 Cl (2 at 2.68, 2 at 2.69 and 2 at 2.70 Å) [ThCl₆ octahedron]", "Cl1": "1 Th at 2.69 Å and 2 In at 3.09 and 3.29 Å", "Cl2": "1 Th at 2.68 Å and 3 In (1 at 3.28, 1 at 3.34 and 1 at 3.50 Å)", "Cl3": "1 Th at 2.70 Å and 3 In (1 at 3.17, 1 at 3.21 and 1 at 3.50 Å)"}, "lowest_mixture_of_other_formulas": [{"formula": "ThCl4", "space_group": "I4_1/a", "share_of_atoms": 0.556, "formation_energy_eV_per_atom": -2.589, "structure_is_from": "the Materials Project"}, {"formula": "In7Cl9", "space_group": "Pa-3", "share_of_atoms": 0.395, "formation_energy_eV_per_atom": -1.137, "structure_is_from": "the Materials Project"}, {"formula": "In", "share_of_atoms": 0.049}], "energy_above_that_mixture_meV_per_atom": 46}, "notes_on_the_results": {"notes": ["DFT reaches this structure both by itself and after a learned potential has taken the relaxation's first steps. No distortion of lower symmetry was looked for, except any that an order of spins or orbitals brings, so the crystal may be unstable against one.", "The crystal's relaxation moved far from the starting structure.", "Through its 8 Cl, In shares a face with 1 Th, edges with 4 In and 2 Th, and corners with 6 In and 1 Th. Through its 6 Cl, Th shares faces with 2 In, edges with 4 In, and corners with 2 In.", "The crystal lies 61 meV per atom above another structure of this formula, one built by analogy with a form of In₂ThBr₆, in space group C2/c. That structure has a formation energy of −1.902 eV per atom and 27.4 Å³ per atom, and is listed with 18 atoms in its primitive cell. On its own mesh of k-points, that structure's gap is 3.2 eV in r²SCAN+rVV10.", "No moments survive from a start with parallel spins.", "The band gap is direct, at a point near k = (0.03, 0.29, −0.02). Here k is in the reciprocal axes of the conventional cell."], "on_the_method": {"known_error": "On compounds with a large volume per atom in our tests, it missed measured formation enthalpies by 0.06 eV per atom and volumes by 1.7% on average. Its competing phases and elements may have used any of our builds. Put on one zero, their energies agreed within 0.13 meV per atom in nine of ten, but about one magnetic run in fifty ended in another state."}}, "run_times": {"relaxation_and_ground_state": ["The learned potential PET-MAD, first guess at the structure, which DFT may not use (18 atoms): 21 s on 4 vCPUs (AMD EPYC).", "Our DFT code, r²SCAN+rVV10 single point, 2 runs (18 atoms, spin-polarised): 8 s (16 k-points) and 9 s (18 k-points) on 16 vCPUs (AMD EPYC).", "Our DFT code, r²SCAN+rVV10 single point (18 atoms, 12 k-points): 16 s on 4 vCPUs (Intel Xeon).", "Our DFT code, r²SCAN+rVV10 relaxation, 4 runs (18 atoms): from 7 s (12 k-points, 4 steps) to 20 s (16 k-points, 10 steps) on 16 vCPUs, summing to 56 s.", "Our DFT code, r²SCAN+rVV10 single point with band energies, 3 runs (18 atoms, 24 k-points): from 6 s (bands at 12 k-points) to 17 s (bands at 34 k-points) on 16 vCPUs, summing to 34 s.", "Our DFT code, r²SCAN+rVV10+SOC single point with band energies (18 atoms, 12 k-points, bands at 16 k-points): 39 s on 16 vCPUs (Intel Xeon).", "Together these used 41 vCPU-minutes."]}}